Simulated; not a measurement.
{"formula": "V2OF8", "space_group": "P2/c", "property": "relaxed structure and formation energy", "method": {"name": "r²SCAN+rVV10", "program": "dft", "known_error": "On crystals of molecules or chains in our tests, it missed measured formation enthalpies by 0.07 eV per atom and volumes by 3% on average; but in 131 F-rich crystals, r²SCAN+rVV10, mostly without a U, made every volume smaller than the measured one, by 6% on average. Its competing phases and elements may have used any of our builds. Put on one zero, their energies agreed within 0.13 meV per atom in nine of ten, but about one magnetic run in fifty ended in another state."}, "notes": ["The hull is built from a list of measured and predicted phases of these elements, in the same method. Most of those were relaxed by a learned potential and then loosely by DFT, which in a few left the potential's cell as it was.", "In our tests the cohesive energies of 22 transition metals missed by 0.4 eV per atom on average, and a compound carries its elements' errors in proportion.", "A label such as V1 counts that element's sites, in the structure's order.", "The formation energy is relative to bcc V, O₂ molecules and F₂ molecules.", "Our list of phases has no other structure of this formula, so none was compared.", "In our tests on thirteen oxides of pentavalent V, the gap in r²SCAN was from 13% narrower than the measured one to 30% wider, and more often wider."], "caution": "Some of these results are doubtful; see the notes after them.", "values": {"formation_energy_eV_per_atom": -2.905, "energy_above_hull_meV_per_atom": 18, "cohesive_energy_eV_per_atom": 4.71, "band_gap_eV": 2.71, "gap_is_direct": false, "least_direct_gap_eV": 2.73, "density_g_per_cm3": 3.18, "volume_Å3_per_atom": 12.83, "magnetic_order": "none", "dimensions_of_bonding": 1, "is_polar": false, "nearest_neighbours_Å": {"V–O": 1.61, "V–F": 1.69}, "neighbours": {"V1": "1 O at 1.61 Å and 5 F at 1.72 to 2.20 Å [VOF₅ octahedron, uneven bonds, angles 68 to 104°]", "V2": "5 F (4 at 1.69 to 1.73 and 1 at 1.97 Å) and 1 O at 2.05 Å [VF₅O octahedron, uneven bonds, angles 81 to 99°]", "O": "2 V at 1.61 and 2.05 Å (169° apart)", "F1": "2 V at 1.98 Å (97° apart)", "F2": "2 V at 1.97 Å (132° apart)", "F3, F4, F6, F7, F8 and F9": "1 V at 1.69 to 1.73 Å", "F5": "2 V at 1.84 and 2.20 Å (93° apart)"}, "shortest_distances_of_other_pairs_Å": {"V–V": 2.96}, "lowest_mixture_of_other_formulas": [{"formula": "VF5", "space_group": "Pnma", "share_of_atoms": 0.545, "formation_energy_eV_per_atom": -2.949, "structure_is_from": "the Materials Project"}, {"formula": "VOF3", "space_group": "P-1", "share_of_atoms": 0.455, "formation_energy_eV_per_atom": -2.891, "structure_is_from": "our own calculations"}], "energy_above_that_mixture_meV_per_atom": 18}, "structure": {"cell": {"a": 8.255, "b": 4.907, "c": 14.493, "beta": 105.98}, "sites": [["V", "4g", 0.0393, 0.0681, 0.1565], ["V", "4g", 0.4208, 0.2345, 0.621], ["O", "4g", 0.1965, 0.0718, 0.6287], ["F", "2e", 0, 0.8005, 0.25], ["F", "2f", 0.5, 0.9285, 0.25], ["F", "4g", 0.0202, 0.3793, 0.1004], ["F", "4g", 0.1313, 0.0836, 0.9235], ["F", "4g", 0.1516, 0.2122, 0.2742], ["F", "4g", 0.3266, 0.3611, 0.5103], ["F", "4g", 0.3552, 0.4968, 0.6818], ["F", "4g", 0.3809, 0.3487, 0.8664], ["F", "4g", 0.4511, 0.0915, 0.0831]], "relaxed_in": "r²SCAN+rVV10", "before_relaxation": {"source": "a calculated one from the Materials Project", "space_group": "P2/c", "cell": {"a": 9.109, "b": 5.382, "c": 14.971, "beta": 104.49}, "sites": [["V", "4g", 0.0446, 0.0597, 0.1611], ["V", "4g", 0.403, 0.1934, 0.625], ["O", "4g", 0.2025, 0.059, 0.6427], ["F", "2e", 0, 0.809, 0.25], ["F", "2f", 0.5, 0.9517, 0.25], ["F", "4g", 0.0324, 0.3497, 0.1067], ["F", "4g", 0.0968, 0.0931, 0.9229], ["F", "4g", 0.1357, 0.1924, 0.2799], ["F", "4g", 0.3045, 0.3169, 0.5194], ["F", "4g", 0.3608, 0.4443, 0.6907], ["F", "4g", 0.4192, 0.2973, 0.8825], ["F", "4g", 0.4224, 0.1107, 0.0846]]}}, "notes_on_the_results": {"notes": ["DFT reaches this structure both by itself and after a learned potential has taken the relaxation's first steps. No distortion of lower symmetry was looked for, except any that an order of spins or orbitals brings, so the crystal may be unstable against one.", "The crystal's relaxation moved far from the starting structure.", "Through its 1 O and 5 F, V1 shares a face with 1 V, and a corner with 1 V (V–O–V 169°). Through its 1 O and 5 F, V2 shares corners with 2 V (V–F/O–V 132 to 169°).", "The strongest bonds, judged by their lengths, form chains, and the shortest contact between those is F–F at 2.66 Å.", "No moments survive from a start with parallel spins.", "The band gap is indirect, from the zone-boundary point k = (0, 0.5, 0) to the zone-boundary point k = (0.5, 0.5, 0). The least direct gap lies at the zone-boundary point k = (0, 0.5, 0). Here k is in the reciprocal axes of the conventional cell."]}, "run_times": {"relaxation_and_ground_state": ["The learned potential PET-OMat, first guess at the structure, which DFT may not use (44 atoms): 13 s on 4 vCPUs (AMD EPYC).", "r²SCAN+rVV10 single point, 2 runs (44 atoms, 18 k-points, spin-polarised): 11 to 31 s each on 16 vCPUs.", "r²SCAN+rVV10 relaxation, 3 runs (44 atoms): from 27 s (12 k-points, 9 steps) to 2.1 min (18 k-points, 11 steps) on 4 vCPUs, summing to 3.6 min.", "r²SCAN+rVV10 relaxation, 2 runs (44 atoms, 2 steps): 8 s (18 k-points) and 14 s (80 k-points) on 16 vCPUs (AMD EPYC).", "r²SCAN+rVV10 single point with band energies (44 atoms, 18 k-points, bands at 55 k-points): 2.0 min on 4 vCPUs (Intel Xeon Platinum 8488C).", "r²SCAN+rVV10 single point with band energies (44 atoms, 18 k-points, bands at 69 k-points): 16 s on 16 vCPUs (AMD EPYC).", "Together these used 45 vCPU-minutes."]}}